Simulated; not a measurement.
{"formula": "K2Sc2SnS6", "space_group": "C2/m", "property": "electric field gradients and quadrupole couplings", "method": {"name": "r²SCAN+rVV10", "program": "dft", "known_error": "In our tests on 74 crystals, 83 quadrupole couplings of various elements lay typically 10% from the measured ones, and within 25% four times in five, though small ones can be far off."}, "notes": ["The gradients are for atoms at rest. Vzz is the tensor's principal value of largest size. A coupling is the size of eQVzz/h, for the isotope's tabulated quadrupole moment Q (Stone, IAEA, INDC(NDS)-0833, 2021). A site's number counts its element's sites in the structure's order.", "Spin–orbit coupling is left out, which can move the gradients at and beside Sn. In our tests it moved some heavy elements' by next to nothing, and Bi's in Bi₂Se₃ by over half.", "The remaining notes are on the crystal's structure and ground state.", "The gap in r²SCAN+rVV10 is typically 20 to 30% too narrow, by our tests."], "values": {"sites": {"K": {"Vzz_1e21_V_per_m2": -2.34, "asymmetry": 0.01, "isotope": "39K", "quadrupole_coupling_size_MHz": 3.42, "highest_NQR_line_MHz": 1.71}, "Sc": {"Vzz_1e21_V_per_m2": 0.42, "asymmetry": 0.08, "Vzz_axis": "at 55° to its shortest bond (to S)", "isotope": "45Sc", "quadrupole_coupling_size_MHz": 2.23, "highest_NQR_line_MHz": 0.478}, "Sn": {"Vzz_1e21_V_per_m2": -2.58, "asymmetry": 0.32}, "S1": {"Vzz_1e21_V_per_m2": 8.05, "asymmetry": 0.07, "isotope": "33S", "quadrupole_coupling_size_MHz": 13.5, "highest_NQR_line_MHz": 6.76}, "S2": {"Vzz_1e21_V_per_m2": 7.21, "asymmetry": 0.08, "isotope": "33S", "quadrupole_coupling_size_MHz": 12.1, "highest_NQR_line_MHz": 6.05}}}, "structure": {"cell": {"a": 6.482, "b": 11.248, "c": 7.751, "beta": 106.41}, "sites": [["K", "4g", 0, 0.168, 0], ["Sc", "4h", 0, 0.3326, 0.5], ["Sn", "2c", 0, 0, 0.5], ["S", "4i", 0.2644, 0, 0.3093], ["S", "8j", 0.2308, 0.1649, 0.692]], "relaxed_in": "r²SCAN+rVV10", "starting_structure": "a calculated one from the Alexandria database"}, "ground_state": {"method": "r²SCAN+rVV10", "program": "dft", "energy_above_hull_meV_per_atom": 7, "magnetic_order": "none"}, "run_times": {"this_property": ["r²SCAN+rVV10 single point with electric field gradients (11 atoms, 180 k-points): 12 s on 16 vCPUs (Intel Xeon)."]}}